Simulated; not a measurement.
{"formula": "Hf3TiSn2C2", "space_group": "P3m1", "property": "Bader charges", "method": {"name": "r²SCAN, with Bader's analysis of the density", "program": "our DFT code", "known_error": "In our tests on over 100 crystals, our DFT code's and VASP's mean charges of an element differed by 0.01 e in the median, and by about 0.3 e at most, in perchlorates, where our DFT code's match a calculation with all the electrons."}, "notes": ["Sites are numbered by element in the order of the structure's list, and are given only where an element's atoms differ by 0.05 e or more.", "A Bader charge is not an oxidation state: in a salt it's usually smaller, and in an alloy it also counts how the atoms share the space.", "Our own script averages the atoms' charges, and gives any maximum of the density on a bond between two like atoms of a non-metal or metalloid to those atoms.", "Electrons between the atoms, as in an electride, count as an atom's unless the density has a maximum there.", "The values leave out spin–orbit coupling."], "structure": {"cell": {"a": 3.294, "c": 14.254}, "sites": [["Hf", "1a", 0, 0, 0], ["Hf", "1a", 0, 0, 0.3366], ["Hf", "1b", "1/3", "2/3", 0.51], ["Ti", "1b", "1/3", "2/3", 0.8378], ["Sn", "1a", 0, 0, 0.679], ["Sn", "1b", "1/3", "2/3", 0.1685], ["C", "1c", "2/3", "1/3", 0.4234], ["C", "1c", "2/3", "1/3", 0.9136]], "relaxed_in": "r²SCAN", "starting_structure": "a calculated one from the Open Quantum Materials Database"}, "values": {"mean_charges_e": {"Hf": 1.62, "Ti": 1.51, "Sn": -0.96, "C": -2.23}, "charges_of_unlike_sites_e": {"C1": -2.27, "C2": -2.2}, "mean_basin_volumes_Å3": {"Hf": 13.7, "Ti": 10.2, "Sn": 27.1, "C": 14.2}}, "ground_state": {"method": "r²SCAN", "program": "our DFT code", "energy_above_hull_meV_per_atom": 14, "magnetic_order": "none"}, "run_times": {"this_property": ["Our DFT code, r²SCAN single point with Bader charges (8 atoms, 900 k-points): 43 s on 4 vCPUs (AMD EPYC)."]}}